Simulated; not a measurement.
{"formula": "K2Ta3Cl9", "space_group": "C2/m", "property": "vacancy", "of": {"defect": "K vacancy", "charge": 0}, "method": {"name": "r²SCAN+rVV10 supercell, relaxed in a fixed cell", "program": "dft", "known_error": "In 25 pure metals the vacancy's energy was 0.3 eV from the measured one on average and up to 1.1 eV off, and five vacancies other than O's in compounds with a gap were 0.2 to 1.1 eV too low; no alloy or metallic compound was checked, and of magnetic compounds only two oxides, whose O vacancies were 0.3 and 0.9 eV too high."}, "notes": ["It is in a supercell of 84 atoms that repeats every 11.8 Å.", "In the compound the chemical potential of K is at most its element's, and wherever it is lower, the vacancy costs less by as much.", "Only the neutral defect was calculated, though in a crystal with a gap a charged one may cost less.", "The values leave out spin–orbit coupling.", "The remaining notes are on the crystal's structure and ground state.", "The gap of a halide in r²SCAN+rVV10 is typically 25 to 35% too narrow, by our tests."], "caution": "Some of these results are doubtful; see the notes after them.", "structure": {"cell": {"a": 10.077, "b": 16.228, "c": 9.381, "beta": 115.63}, "sites": [["K", "8j", 0.1031, 0.1606, 0.3206], ["Ta", "4i", 0.3853, 0, 0.1341], ["Ta", "8j", 0.1359, 0.4115, 0.1417], ["Cl", "4g", 0, 0.2874, 0], ["Cl", "4i", 0.1717, 0, 0.6622], ["Cl", "4i", 0.2389, 0, 0.2992], ["Cl", "8j", 0.0257, 0.3934, 0.3274], ["Cl", "8j", 0.1905, 0.2017, 0.6752], ["Cl", "8j", 0.2003, 0.107, 0.9905]], "relaxed_in": "r²SCAN+rVV10", "starting_structure": "a measured one from the Crystallography Open Database"}, "values": {"formation_energy_with_its_atom_put_in_its_element_eV": 3.34, "the_same_with_no_atom_moved_eV": 3.48, "element_as": "bcc K (space group Im-3m)", "change_of_net_moment_muB": 0.9}, "ground_state": {"method": "r²SCAN+rVV10", "program": "dft", "energy_above_hull_meV_per_atom": 0, "magnetic_order": "none"}, "notes_on_the_results": {"notes": ["Relaxing moves the nearest atoms: 6 Cl by between 0.14 Å inwards and 0.09 Å outwards.", "The crystal's gap in r²SCAN+rVV10 is 1.45 eV, and the vacancy leaves 1.0 empty states about 0.1 eV above the valence band.", "Many real oxides, nitrides and halides trap a hole on one or two anions beside a cation's vacancy, and a functional without exact exchange tends to spread it. So such a vacancy's empty levels may lie much deeper in the gap, and nothing here shows that it is a shallow acceptor.", "A learned potential (PET-OMat) gave DFT its first guess, and found no other low minimum by pushing the atoms around this vacancy."]}, "run_times": {"this_property": ["The learned potential PET-OMat, relaxations of a supercell with a vacancy (83 atoms, 1 defect position): 61 s on 16 vCPUs (AMD EPYC).", "r²SCAN+rVV10 relaxation in a fixed cell, 3 runs (4 k-points): from 32 s (84 atoms, 5 steps) to 2.2 min (83 atoms, spin-polarised, 4 steps) on 16 vCPUs (AMD EPYC), summing to 3.5 min.", "r²SCAN+rVV10 single point, 5 runs: from 8 s (28 atoms, 3×3×3 k-mesh) to 1.7 min (83 atoms, 9 k-points, spin-polarised) on 16 vCPUs (AMD EPYC), summing to 4.7 min.", "r²SCAN+rVV10 single point (28 atoms, 12 k-points): 13 s on 4 vCPUs (AMD EPYC).", "Together these used 2.5 vCPU-hours.", "Its runs, timed or not, include those on the perfect crystal, but not any shared ones behind its element's energy."]}}